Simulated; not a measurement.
{"formula": "As2O3", "space_group": "P2_1/c", "property": "spin–orbit splittings at the band edges", "method": {"name": "r²SCAN with spin–orbit coupling", "program": "dft", "known_error": "In our tests on 11 semiconductors with no atom heavier than tellurium, r²SCAN's split-off energies were typically 5% under the measured ones (in Carrier and Wei, arXiv:cond-mat/0403409), while its gaps are usually too narrow, and its spin splittings have had only one test against measurement (Sakano et al., arXiv:1205.3005)."}, "notes": ["The bands, and so the gap, were made self-consistent with spin–orbit coupling, with no atom moved.", "The crystal has an inversion, which with time reversal keeps every level twofold, so no band's spins are split.", "Coordinates of k are in the reciprocal axes of the conventional cell.", "The remaining notes are on the crystal's structure and ground state.", "A real form can lie above another if it is made at high pressure or temperature. DFT can also misrank two forms, as r²SCAN puts rutile above anatase, and hcp Co above bcc.", "The gap in r²SCAN+rVV10 is typically 20 to 30% too narrow, by our tests."], "caution": "The crystal's structure or ground state is in some doubt; see the notes after the results.", "values": {"r²SCAN_gap_without_the_coupling_eV": 3.68, "r²SCAN_gap_with_the_coupling_eV": 3.67, "valence_top_at": "Γ", "conduction_bottom_at": "near k = (0.5, 0.31, 0)", "valence_spin_splitting_meV": 0, "valence_spin_splitting_coefficient_α_eV_Å": 0, "conduction_spin_splitting_meV": 0, "conduction_spin_splitting_coefficient_α_eV_Å": 0}, "measured": ["Measured: band gap 4.0 eV (monoclinic)."], "structure": {"cell": {"a": 8.027, "b": 4.553, "c": 10.67, "beta": 124.91}, "sites": [["As", "4e", 0.0542, 0.2282, 0.3755], ["As", "4e", 0.4208, 0.673, 0.3057], ["O", "4e", 0.0958, 0.611, 0.8145], ["O", "4e", 0.1675, 0.6377, 0.1314], ["O", "4e", 0.4606, 0.0525, 0.2865]], "relaxed_in": "r²SCAN+rVV10", "starting_structure": "a measured one from the Crystallography Open Database"}, "ground_state": {"method": "r²SCAN+rVV10", "program": "dft", "energy_above_hull_meV_per_atom": 7, "magnetic_order": "none"}, "notes_on_the_results": {"notes": ["Without the coupling, neither edge is a threefold level that lies clear of the other bands, so no split-off energy is given.", "The remaining notes are on the crystal's structure and ground state.", "The crystal lies 7 meV per atom above another structure of this formula, a measured one (COD 9009693) in space group P2_1/c too but with its atoms arranged differently."]}, "run_times": {"this_property": ["r²SCAN single point, 2 runs (20 atoms): 7 s (32 k-points) and 23 s (120 k-points) on 4 vCPUs.", "r²SCAN single point with band energies (20 atoms, 32 k-points, bands at 93 k-points): 8 s on 16 vCPUs (AMD EPYC).", "r²SCAN single point with band energies (20 atoms, 32 k-points, bands at 28 k-points): 29 s on 4 vCPUs (Intel Xeon Platinum 8488C).", "r²SCAN+SOC single point with band energies (20 atoms, 32 k-points, with a search for the band edges over many further k-points): 19 s on 16 vCPUs (AMD EPYC).", "Together these used 11 vCPU-minutes."]}}